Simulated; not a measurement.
{"formula": "Rb2K3US6", "space_group": "C2/m", "property": "relaxed structure and formation energy", "method": {"name": "r²SCAN+rVV10", "program": "dft", "known_error": "On compounds of Pa to Cm in our tests, with or without rVV10, it missed over 50 measured formation enthalpies by 0.07 to 0.08 eV per atom and 147 volumes by 2.2% on average. Its competing phases and elements may have used any of our builds. Put on one zero, their energies agreed within 0.13 meV per atom in nine of ten, but about one magnetic run in fifty ended in another state."}, "notes": ["A learned potential took the relaxation's first steps, and DFT finished it. No distortion of lower symmetry was looked for, except any that an order of spins or orbitals brings, so the crystal may be unstable against one.", "The values with spin–orbit coupling rest on a further run, with no atom moved and the spins started along c. All the others leave it out. With Pa to Cm we haven't tested the coupling's effect on the formation energy against measurement, and it can differ much between functionals and between programs.", "The hull is built from a list of measured and predicted phases of these elements, in the same method. Most of those were relaxed by a learned potential and then loosely by DFT, which in a few left the potential's cell as it was.", "In our tests the cohesive energies of Th to Cm missed by up to 1 eV per atom.", "The states at the Fermi level are averaged over about 0.1 eV.", "A label such as K1 counts that element's sites, in the structure's order.", "The formation energy is relative to bcc Rb, bcc K, α-U and orthorhombic S₈.", "Our list of phases has no other structure of this formula, so none was compared.", "Uranium has no stable isotope, so this crystal is radioactive.", "r²SCAN+rVV10 can give a metal moments that are too large, or that the real one lacks, and can choose the wrong order."], "structure": {"cell": {"a": 7.916, "b": 13.445, "c": 7.36, "beta": 111.62}, "sites": [["Rb", "4g", 0, 0.1642, 0], ["K", "2c", 0, 0, 0.5], ["K", "4h", 0, 0.3191, 0.5], ["U", "2b", 0, 0.5, 0], ["S", "4i", 0.3148, 0, 0.2194], ["S", "8j", 0.2071, 0.3645, 0.2177]], "relaxed_in": "r²SCAN+rVV10", "before_relaxation": {"source": "a calculated one from the Alexandria database", "space_group": "C2/m", "cell": {"a": 8.012, "b": 13.704, "c": 7.605, "beta": 111.65}, "sites": [["Rb", "4g", 0, 0.1664, 0], ["K", "2c", 0, 0, 0.5], ["K", "4h", 0, 0.3303, 0.5], ["U", "2b", 0, 0.5, 0], ["S", "4i", 0.3098, 0, 0.2061], ["S", "8j", 0.2039, 0.3669, 0.2156]]}}, "values": {"formation_energy_eV_per_atom": -1.372, "energy_above_hull_meV_per_atom": 87, "cohesive_energy_eV_per_atom": 3.78, "band_gap_eV": 0.0, "states_at_fermi_level_per_eV_per_atom": 0.64, "unenhanced_sommerfeld_coefficient_mJ_per_K2_per_mol_of_atoms": 1.51, "density_g_per_cm3": 3.28, "volume_Å3_per_atom": 30.34, "magnetic_order": "ferromagnetic", "kind_of_order_is_decided_in_this_method": true, "net_moment_μB_per_formula_unit": 1.0, "formation_energy_with_spin_orbit_eV_per_atom": -1.387, "band_gap_with_spin_orbit_eV": 0.0, "states_at_fermi_level_with_spin_orbit_per_eV_per_atom": 0.64, "dimensions_of_bonding": 3, "is_polar": false, "nearest_neighbours_Å": {"U–S": 2.55, "K–S": 3.08, "Rb–S": 3.25}, "neighbours": {"Rb": "6 S (2 at 3.25, 2 at 3.27 and 2 at 3.29 Å)", "K1": "6 S (4 at 3.08 and 2 at 3.78 Å) [KS₆ octahedron, uneven bonds, angles 73 to 107°]", "K2": "6 S (2 at 3.14, 2 at 3.18 and 2 at 3.50 Å) [KS₆ octahedron, uneven bonds, angles 70 to 98°]", "U": "6 S (2 at 2.55 and 4 at 2.58 Å) [US₆ octahedron]", "S1": "1 U at 2.55 Å, 3 K (2 at 3.18 and 1 at 3.78 Å) and 2 Rb at 3.27 Å", "S2": "1 U at 2.58 Å, 3 K (1 at 3.08, 1 at 3.14 and 1 at 3.50 Å) and 2 Rb at 3.25 and 3.29 Å"}, "lowest_mixture_of_other_formulas": [{"formula": "K3US4", "space_group": "P2/c", "share_of_atoms": 0.667, "formation_energy_eV_per_atom": -1.636, "structure_is_from": "Alexandria"}, {"formula": "Rb2S2", "space_group": "P-62m", "share_of_atoms": 0.333, "formation_energy_eV_per_atom": -1.103, "structure_is_from": "the Materials Project"}], "energy_above_that_mixture_meV_per_atom": 87}, "notes_on_the_results": {"notes": ["Its Fermi level lies about 0.2 eV below a gap of about 1.1 eV, with 1 hole between them for every 12 atoms."]}, "run_times": {"relaxation_and_ground_state": ["The learned potential PET-OMat, first guess at the structure, which DFT may not use (12 atoms): 11 s on 4 vCPUs (Intel Xeon).", "r²SCAN+rVV10 single point (12 atoms, 3×3×3 k-mesh, spin-polarised): 35 s on 4 vCPUs (Intel Xeon).", "r²SCAN+rVV10 single point, 17 runs: from 9 s (12 atoms, 160 k-points, spin-polarised, light settings) to 69 s (48 atoms, 48 k-points, spin-polarised, light settings) on 16 vCPUs, summing to 8.4 min.", "r²SCAN+rVV10 relaxation (12 atoms, 5×5×5 k-mesh, spin-polarised, 7 steps): 4.4 min on 16 vCPUs (Intel Xeon).", "r²SCAN+rVV10 single point with band energies, 3 runs (12 atoms, 288 k-points, spin-polarised): from 38 s (bands at 17 k-points) to 58 s (bands at 211 k-points) on 16 vCPUs (Intel Xeon), summing to 2.2 min.", "r²SCAN+rVV10 single point with density of states (12 atoms, 60 k-points, 480-point k-mesh for the density of states, spin-polarised): 35 s on 16 vCPUs (Intel Xeon).", "r²SCAN+rVV10+SOC single point with density of states (12 atoms, 60 k-points, 480-point k-mesh for the density of states): 1.7 min on 16 vCPUs (Intel Xeon).", "Together these used 4.7 vCPU-hours."]}}